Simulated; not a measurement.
{"material": "P6₃/mcm Hf₅Si₃(0001) on R-3m PtTe(0001)", "family": "joints between two conductors", "design": {"substrate": "PtTe", "film": "Hf5Si3", "fit": 1}, "method": "One abrupt interface between two stoichiometric slabs in vacuum, at 0 K, with the film strained to the substrate. Indices are on the axes of each space group's standard setting. Each crystal was relaxed beforehand in r²SCAN+rVV10 in VASP. The learned potential PET-MAD ranked its faces and endings, and with D3 chose the arrangement, and but for magnetic metals and some other magnets set the film's thinning and inner displacements and each slab's far face, which DFT holds as they are. r²SCAN+rVV10 in our DFT code (PAW, 480 eV, dipole correction) relaxed up to 6 Å on each side of the interface, and the same atoms of each slab alone, for up to three pairs of endings. The values are those of the pair with the highest work of separation less the cost of its two cuts, which is the potential's less what the bare slabs gain in DFT.", "check_against_measurements": {"summary": "The works were compared with published values for 30 pairs. The 6 pairs of solid elements, whose values rest on estimated surface energies, were 0.27 J/m² off (root mean square), but the 24 of a metal on a carbide, nitride or boride, mostly measured as liquid drops and then raised by 28% (the median by which the solid metals' calculated surface energies exceed their liquids' measured surface tensions), were 1.3 J/m² too high on average, and their differences hardly beat predicting none (1.15 against 1.26 J/m²). The work functions of 41 faces, nearly all of elements, were 0.31 eV off, and 0.11 eV too low on average. Works between other compounds, and the distance, are unchecked. About a fifth of the library was added after this comparison: most of its magnets, ordered alloys and semimetals, every crystal of over 24 atoms, and those with Pr, Nd or a noble gas.", "properties": {"work of separation": {"bar": "missed, with an error in a change of 1.18 J/m², against a bar of 0.45 and 1.44 for predicting no change", "least_change_taken_as_resolved": "1.45 J/m²"}, "contact potential": {"bar": "missed, with an error in a change of 0.41 eV, against a bar of 0.30 and 0.82 for predicting no change", "least_change_taken_as_resolved": "0.45 eV"}}}, "warnings": ["Nothing tests how far the two crystals would react in time, or whether this interface could be grown. Other faces, endings or oxygen contents can give very different values."], "substrate": {"formula": "PtTe", "space_group": "R-3m", "lattice_lengths_A": [3.96, 3.96, 20.328], "face": "(0001)", "cells_in_the_ending": 1, "outer_planes_before_relaxing": "Te, Pt at 1.2 Å, Pt at 2.7 Å", "on_the_relaxed_bare_face": "each element's outermost atom lies at a depth of 0.0 Å for Te and 1.2 Å for Pt", "bare_work_function_eV": 4.78}, "film": {"formula": "Hf5Si3", "space_group": "P6_3/mcm", "lattice_lengths_A": [7.846, 7.846, 5.456], "face": "(0001)", "cells_in_the_ending": 1, "outer_planes_before_relaxing": "Hf₂, Hf₃Si₃ at 1.4 Å, Hf₂ at 2.7 Å", "on_the_relaxed_bare_face": "each element's outermost atom lies at a depth of 0.0 Å for Hf and 1.2 Å for Si", "note": "The lattice lengths are the unstrained crystal's, and the bare levels the strained film's.", "bare_work_function_eV": 3.16}, "fit": "1 cell of Hf₅Si₃(0001) on 4 of PtTe(0001), with [2-1-10] along [1-210], in 54.3 Å² and 72 atoms; the film is strained by +0.9% and +0.9% in the plane and −0.3% along its normal", "values": {"work_of_separation_J_per_m2": 2.1, "shortest_distance_across_A": 2.75, "contact_potential_eV": -1.62}, "standard_errors": {}, "definitions": {"work_of_separation_J_per_m2": "The energy to part the interface into two relaxed slabs, with the film still strained.", "shortest_distance_across_A": "The shortest distance between an atom of the substrate and one of the film.", "contact_potential_eV": "The film's work function less the substrate's, on the bare faces that join."}, "search": ["the learned potential PET-MAD, with D3's dispersion, relaxed 32 placings of 3 pairs of endings, and has a work of separation of 2.16 J/m² for this one", "PtTe ends, before relaxing and in one cell of its face, in Te, Pt at 1.2 Å, Pt at 2.7 Å", "Hf₅Si₃ ends, before relaxing and in one cell of its face, in Hf₂, Hf₃Si₃ at 1.4 Å, Hf₂ at 2.7 Å"], "other_endings": ["in the same DFT with Hf₅Si₃ ending in Hf, Hf₃Si₃ at 1.4 Å, Hf₂ at 2.7 Å (the cut goes through a plane of Hf₂, and leaves it partly filled, with Hf), which ranks 0.30 J/m² behind: contact potential −1.53 eV and work of separation 1.88 J/m², with a bare work function of 3.25 eV for Hf₅Si₃ and Hf–Te nearest across (its joined cell's furthest atom, of Te, moved 0.53 Å)", "in the same DFT with Hf₅Si₃ ending in Hf₃Si₃, Hf₂ at 1.4 Å, Hf₃Si₃ at 2.7 Å, which ranks 0.93 J/m² behind: contact potential −0.55 eV and work of separation 1.15 J/m², with a bare work function of 4.23 eV for Hf₅Si₃ and Si–Te nearest across (its joined cell's furthest atom, of Te, moved 0.26 Å)"], "bonding": "shortest distance across 2.75 Å (Hf–Te, the film's atom first); contacts within 1.17 times their covalent radii and 0.7 Å of both atoms' shortest: Hf–Te 18.4 per nm² at 2.75–3.42 Å, Hf–Pt 1.8 per nm² at 2.95 Å", "structure": {"cell_A": [[7.92, 0.0, 0.0], [-3.96, 6.859, 0.0], [0.0, 0.0, 38.4]], "symbols": "Te Pt Pt Te Te Pt Pt Te Te Pt Pt Te Te Pt Pt Te Te Pt Pt Te Te Pt Pt Te Te Pt Pt Te Te Pt Pt Te Hf Hf Hf Si Si Si Hf Hf Hf Hf Hf Si Si Si Hf Hf Hf Hf Hf Si Si Si Hf Hf Hf Hf Hf Si Si Si Hf Hf Hf Hf Hf Si Si Si Hf Hf", "substrate_atoms": 32, "positions_from_the_learned_potential_A": [[1.97, 3.43, 6.96], [-0.01, 2.28, 8.19], [1.98, 1.14, 9.68], [7.92, 0.0, 10.93], [-0.03, 2.31, 13.69], [1.99, 1.17, 14.93], [2.05, 3.43, 16.44], [0.11, 2.28, 17.65], [-0.01, 6.86, 6.96], [-1.99, 5.71, 8.19], [-0.0, 4.57, 9.68], [5.94, 3.43, 10.93], [-1.95, 5.73, 13.68], [0.0, 4.57, 15.0], [3.92, 0.06, 16.45], [-2.06, 5.66, 17.62], [5.93, 3.43, 6.96], [3.95, 2.28, 8.19], [5.94, 1.14, 9.68], [3.96, 0.0, 10.93], [3.96, 2.29, 13.71], [5.91, 1.15, 14.94], [5.91, 3.37, 16.45], [3.97, 2.29, 18.27], [3.95, 6.86, 6.96], [1.97, 5.71, 8.19], [3.96, 4.57, 9.68], [1.98, 3.43, 10.93], [1.97, 5.69, 13.68], [3.98, 4.55, 14.93], [-0.0, 0.01, 16.28], [1.96, 5.8, 17.6], [2.01, 2.31, 31.36], [4.91, 3.98, 31.37], [4.9, 0.65, 31.36], [-0.91, 2.31, 31.44], [-1.55, 6.51, 31.44], [2.41, 4.97, 31.44], [7.9, 0.02, 30.34], [-0.02, 4.6, 30.34], [5.94, 2.31, 28.76], [2.94, 0.57, 28.76], [2.94, 4.05, 28.76], [0.84, 2.31, 28.82], [-2.43, 4.99, 28.82], [1.53, 6.48, 28.82], [-0.02, 4.59, 27.47], [7.9, 0.02, 27.47], [1.94, 2.31, 26.09], [4.94, 4.04, 26.09], [4.94, 0.57, 26.09], [-0.89, 2.31, 26.09], [-1.57, 6.49, 26.09], [2.39, 4.99, 26.09], [7.9, 0.02, 24.73], [-0.02, 4.6, 24.73], [5.93, 2.31, 23.37], [2.94, 0.59, 23.37], [2.94, 4.03, 23.37], [0.84, 2.31, 23.36], [-2.43, 4.99, 23.36], [1.53, 6.48, 23.37], [-0.02, 4.6, 21.98], [7.9, 0.02, 22.01], [1.95, 2.31, 20.66], [4.94, 4.03, 20.68], [4.93, 0.59, 20.69], [-0.87, 2.31, 20.73], [-1.58, 6.48, 20.72], [2.39, 5.0, 20.73], [7.9, 0.0, 19.25], [-0.01, 4.61, 19.19]], "relaxed_positions_A": [[1.97, 3.43, 6.96], [-0.01, 2.28, 8.19], [1.98, 1.14, 9.68], [7.92, 0.0, 10.93], [0.01, 2.28, 13.68], [2.02, 1.15, 14.93], [2.1, 3.46, 16.42], [0.24, 2.26, 17.7], [-0.01, 6.86, 6.96], [-1.99, 5.71, 8.19], [-0.0, 4.57, 9.68], [5.94, 3.43, 10.93], [-1.88, 5.72, 13.66], [0.05, 4.54, 14.95], [3.93, 0.01, 16.41], [-2.04, 5.58, 17.57], [5.93, 3.43, 6.96], [3.95, 2.28, 8.19], [5.94, 1.14, 9.68], [3.96, 0.0, 10.93], [4.01, 2.27, 13.74], [5.96, 1.1, 14.93], [6.01, 3.31, 16.43], [4.0, 2.27, 18.37], [3.95, 6.86, 6.96], [1.97, 5.71, 8.19], [3.96, 4.57, 9.68], [1.98, 3.43, 10.93], [2.04, 5.64, 13.68], [4.05, 4.55, 14.93], [0.03, -0.0, 16.31], [1.94, 5.85, 17.67], [2.05, 2.28, 31.35], [4.94, 3.95, 31.35], [4.94, 0.61, 31.35], [-0.87, 2.28, 31.43], [-1.52, 6.48, 31.43], [2.44, 4.93, 31.43], [7.93, -0.01, 30.33], [0.01, 4.56, 30.33], [5.97, 2.28, 28.75], [2.97, 0.54, 28.75], [2.97, 4.01, 28.75], [0.87, 2.28, 28.81], [-2.4, 4.96, 28.81], [1.56, 6.45, 28.8], [0.01, 4.56, 27.46], [7.93, -0.01, 27.46], [1.97, 2.28, 26.08], [4.98, 4.01, 26.08], [4.97, 0.54, 26.08], [-0.85, 2.28, 26.08], [-1.54, 6.46, 26.08], [2.43, 4.96, 26.08], [7.93, -0.01, 24.72], [0.01, 4.56, 24.72], [5.97, 2.28, 23.37], [2.99, 0.57, 23.37], [2.98, 4.0, 23.37], [0.88, 2.28, 23.34], [-2.38, 4.98, 23.32], [1.56, 6.46, 23.35], [0.03, 4.56, 21.97], [7.91, 0.0, 21.99], [1.98, 2.28, 20.64], [4.96, 4.0, 20.64], [4.99, 0.56, 20.65], [-0.85, 2.28, 20.72], [-1.54, 6.44, 20.76], [2.44, 4.96, 20.7], [7.98, -0.04, 19.25], [-0.02, 4.59, 19.15]], "largest_force_eV_per_A": 0.046}, "run_times": ["structure search with the learned potential PET-MAD and D3 (72 atoms): 201 s on 16 vCPUs (AMD EPYC).", "r²SCAN+rVV10 relaxation of a slab in our DFT code, 7 runs (32 to 72 atoms): 38 to 149 s each on 16 vCPUs (AMD EPYC).", "r²SCAN+rVV10 single point of a slab in our DFT code, 7 runs (32 to 72 atoms): 58 to 399 s each on 16 vCPUs (AMD EPYC)."]}